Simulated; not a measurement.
{"formula": "Sr2YAlTe5", "space_group": "Cmc2_1", "property": "point defect", "of": {"defect": "N on Te's site", "site": ["Te", "4a", 0, 0.0429, 0.6451]}, "method": {"name": "r²SCAN+rVV10 supercell at one k-point, searched from several starting structures in PBEsol, corrected for its size, and set against HSE06's band edges", "program": "VASP 6.6.1, with our DFT code for the band edges and the permittivity, and pydefect 0.10.1 for the correction", "known_error": "Twenty-four acceptors' levels were 0.26 eV from measured ones on average, and mostly too deep; formation energies were 0.5 eV off for Schottky and Frenkel pairs, nearly all in halides, and a like calculation of neutral oxygen vacancies was 0.8 eV off."}, "notes": ["Charges from +1 to −1 were calculated, in a supercell of 54 atoms whose images lie 11.9 Å apart. There, at one mean-value k-point, away from Γ, VASP relaxed ten defect structures with PBEsol, and then, with r²SCAN+rVV10, the best at each charge that the defect held. A relaxation stops, often at its first step in the second functional, once it is predicted to gain under 4 meV more in the first or 8 meV in the second, and that gain is counted. One that runs out of steps may have up to 50 meV left. The size correction (after Kumagai and Oba) uses a static permittivity of 13.4 to 14.5 by axis. Of three sites it is on the one that is lowest at a charge of −1, by 1.44 and 1.87 eV in PBEsol. Its other charges were started only there, and on another site its levels may differ. Of the five sites that Te has, only three were calculated.", "Only the nearest neighbours are listed, so longer bonds may be left out.", "The remaining notes are on the crystal's structure and ground state.", "The gap in r²SCAN+rVV10 is typically 20 to 30% too narrow, by our tests.", "With spin–orbit coupling a gap in r²SCAN+rVV10 is usually too narrow, so it needn't be nearer the real one than the gap without."], "caution": "Some of these results are doubtful; see the notes after them.", "values": {"stable_charges": null, "transition_levels": null, "formation_energy_with_fermi_level_at_valence_band_top_eV": null, "formation_energy_with_fermi_level_in_mid_gap_eV": null}, "structure": {"cell": {"a": 4.361, "b": 19.802, "c": 13.788}, "sites": [["Sr", "4a", 0, 0.1196, 0], ["Sr", "4a", 0, 0.1237, 0.3566], ["Y", "4a", 0, 0.2044, 0.6563], ["Al", "4a", 0, 0.4393, 0.255], ["Te", "4a", 0, 0.0429, 0.6451], ["Te", "4a", 0, 0.2945, 0.0046], ["Te", "4a", 0, 0.3124, 0.3172], ["Te", "4a", 0, 0.3554, 0.6767], ["Te", "4a", 0, 0.5014, 0.4177]], "relaxed_in": "r²SCAN+rVV10", "starting_structure": "a calculated one from the Alexandria database"}, "ground_state": {"method": "r²SCAN+rVV10", "program": "our DFT code", "energy_above_hull_meV_per_atom": 9, "magnetic_order": "none"}, "notes_on_the_results": {"notes": ["The band edges are HSE06's, by our DFT code, 1.8 eV apart. Aligned by the mean electrostatic potential, HSE06's valence-band top lies 0.25 eV below r²SCAN+rVV10's, and its conduction-band bottom 0.10 eV above r²SCAN+rVV10's, whose gap is 1.41 eV with the supercell's settings. These values leave out spin–orbit coupling, which narrows the ground state's gap by 0.24 eV. Unless it is said below, a deep level stays put while those edges move, so its depth changes by that edge's shift.", "The defect's levels aren't settled, since at a charge of +1 the whole cell rearranged. Started from the same rearrangement, the perfect supercell gains nothing that matters in PBEsol, so the rearrangement is the defect's own, and reaches too far for this cell.", "The study goes on without counting those runs of the defect, so none of the numbers below is settled. That leaves no calculated state at a charge of +1, though one there may be stable. It may lie far lower, so any formation energy below may be far too high, and any charge beyond those that were calculated is a guess. As the Fermi level rises through the gap, the defect's charge goes from 0 to −1. (0/−1) is shallow: no deeper state of its hole was found, and a hydrogen-like model with a calculated band mass of 0.52 free-electron masses binds it by roughly 0.036 eV.", "At a charge of −1, it has 2 Al at 1.82 Å and 1 Y at 2.24 Å, where Te had 2 Al at 2.68 Å and 1 Y at 3.20 Å, and lies 1.2 Å off the site.", "Formation energy, not settled: 2.66 eV with the Fermi level in mid-gap (3.51 eV at the valence-band top and 1.78 eV at the conduction-band bottom), under the conditions of growth that favour the defect most, with chemical potentials, counted from the elements at 0 K, of −2.00 eV for N and −0.07 eV for Te, in equilibrium with solid SrTe from the Materials Project, solid SrAl₂Te₄ (structure by analogy), solid SrY₂Te₄ (structure by analogy), solid AlN from the Materials Project and solid YTe₃ from the Materials Project. These energies put the crystal 9 meV per atom above its competing phases of other formulas, which is within the functional's error, so it is taken as level with them, which narrows the chemical potentials' range or fixes them.", "At a charge of +1 at least one starting structure didn't settle, or rearranged the whole cell, and is left out.", "These further numbers aren't settled. A state at a charge of +1 isn't counted, since the whole cell rearranged. If it is counted, then by r²SCAN+rVV10's own states, at +1 and −1, the uncounted state at a charge of +1 misses being stable by 1.83 eV."]}, "run_times": {"this_property": ["Our DFT code, r²SCAN single point, 2 runs (18 atoms): 27 s (20 k-points) and 69 s (80 k-points) on 4 vCPUs (AMD EPYC).", "Our DFT code, r²SCAN single point with band energies (18 atoms, 20 k-points, bands at 54 k-points): 29 s on 16 vCPUs (AMD EPYC).", "Our DFT code, r²SCAN single point with band energies, 3 runs (18 atoms): from 31 s (20 k-points, bands at 10 k-points) to 64 s (60 k-points, bands at 4 k-points) on 4 vCPUs, summing to 2.1 min.", "Our DFT code, HSE06 single point (18 atoms, 24 k-points): 4.6 min on 32 vCPUs (Intel Xeon).", "Our DFT code, r²SCAN DFPT Γ-point phonons, permittivity and Born charges with their ground state (18 atoms, 24 k-points, 162-point k-mesh for the density and further k-points of its own for the field's response): 4.7 min on 16 vCPUs (Intel Xeon).", "pydefect, finite-size charge corrections, 10 runs: 1 to 3 s each on 4 vCPUs, summing to 21 s.", "Its runs, timed or not, include those on the perfect crystal, and any on an element, but not those behind its hull of competing phases."]}}